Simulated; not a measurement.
{"material": "amorphous B₀.₆Ti₀.₄O₁.₄₆N₀.₁₆ on InP", "family": "amorphous insulators on silicon, germanium and other cubic channels", "design": {"channel": "InP", "host": "B", "guest": "Ti", "share": 0.4, "nitrogen": 0.1}, "what": "one periodic stack of amorphous B₀.₆Ti₀.₄O₁.₄₆N₀.₁₆ and InP(001), with two interfaces", "formula": "In48Ti26B39N11O106P40", "method": "A stack is periodic, with two abrupt interfaces on InP(001), and has no native oxide, interlayer, hydrogen or fixed charge. Both of the channel's faces end in In. The insulator has just enough extra anions to take the electrons of the faces' cut bonds. The insulator was melted and quenched between the faces by the learned potential PET-MAD, with every mass set to 25 u, under restraints that keep the channel whole, its back bonds free of anions, the anions apart and the film unpolarised. Then r²SCAN relaxed it for up to about eight steps at one k-point, with the channel's inner planes held, and lined up the two sides by the potentials at their atoms. The insulator's edges are medians over 6 cells of the glass alone, which PET-MAD quenched and r²SCAN relaxed. They are from PBE0 with 1/ε∞ of exact exchange, in one snapshot of PET-MAD's zero-point and 300 K vibrations. The channel's edges are HSE06's at r²SCAN's lattice, with the valence edge raised as spin–orbit coupling raises r²SCAN's. The code is our DFT code, but for the channel's lattice and spin–orbit shift and the glass's ε∞, which are VASP's.", "check_against_measurements": {"summary": "This method failed its check, against internal photoemission from one group on 12 channels and photoemission from seven groups on silicon. Between channels, a change in the insulator's conduction edge over the channel's valence edge was 0.68 eV off (root mean square), where 0.5 was allowed and predicting no change gives 0.70. A change of insulator was 0.69 eV off for electrons, against 0.64, and 0.87 for holes, against 0.92. Without silica, both were about twice as far off as predicting no change. Against internal photoemission, the conduction edges of insulators other than silica lay 0.5 eV too low on silicon, on average, and 0.5 eV too high on germanium. Barriers for holes were 0.7 eV too high on average, and Al₂O₃'s and HfO₂'s on silicon 0.9 to 2.3 eV too high. Nine of the alloy channels weren't compared, SiGe among them. The channel's gap, which the barrier for electrons subtracts, is unchecked, as are the density, the permittivity and the bonds.", "properties": {}}, "caveats": ["The potential feels no long-range field, and it sets where the ions near the interface end up, and so the interface's dipole. Melting eight pairs again in r²SCAN moved their mean barriers by up to 0.7 eV, and the standard errors leave that out.", "A stack has a gap if r²SCAN gives it over 0.3 eV at its one k-point. The others are averaged in, and the mean is unsound if they are the majority.", "By our own rule, a cell is partly crystallised if its cations' strongest Bragg peak is over half a perfect crystal's. Glassy ones have 0.15 to 0.4 of it, and some lie between.", "The hybrid's gaps of these glasses can miss those of real films by about 2 eV either way. Silica's is 9.9 eV against a measured 8.9 (Afanas'ev and Stesmans, 2000)."], "this_stack": {"electron_barrier_ev": 2.765, "hole_barrier_ev": 1.403, "r2scan_gap_at_one_k_point_ev": 0.142}, "mean_of_all_stacks": {"electron_barrier_ev": 1.937, "hole_barrier_ev": 2.234, "percent_with_a_gap": 90.0}, "partly_crystallised": false, "strongest_bragg_peak_of_the_cations": 0.129, "mean_atom_of_the_channel_faces": {"bonds_to_insulator_anions": 2.375, "bonds_to_insulator_cations": 0.312, "bonds_along_the_face": 0.0, "share_with_under_four_bonds": 0.0}, "largest_force_left_ev_angstrom": 0.2, "quench_ps": 13.8, "structure_from_learned_potential": {"lattice_angstrom": [[11.81, 0.0, 0.0], [0.0, 11.81, 0.0], [0.0, 0.0, 35.132]], "sites_fractional": [["In", 0.0624, 0.0502, 0.4199], ["In", 0.2735, 0.2841, 0.4152], ["In", 0.0213, 0.5045, 0.4131], ["In", 0.2577, 0.747, 0.4285], ["In", 0.5027, 0.0288, 0.4304], ["In", 0.7475, 0.2127, 0.4185], ["In", 0.495, 0.4957, 0.417], ["In", 0.7375, 0.7439, 0.4074], ["P", 0.1356, 0.3803, 0.3707], ["P", 0.3804, 0.1281, 0.3814], ["P", 0.1442, 0.8808, 0.3833], ["P", 0.3774, 0.632, 0.3769], ["P", 0.6362, 0.3672, 0.3819], ["P", 0.8958, 0.121, 0.3779], ["P", 0.6148, 0.8911, 0.3791], ["P", 0.8848, 0.6259, 0.3755], ["In", 0.0033, 0.2541, 0.3343], ["In", 0.2577, 0.0027, 0.3365], ["In", 0.0111, 0.7602, 0.3369], ["In", 0.26, 0.5114, 0.3337], ["In", 0.505, 0.2517, 0.3369], ["In", 0.753, 0.001, 0.3366], ["In", 0.5025, 0.7545, 0.3362], ["In", 0.7513, 0.4978, 0.3364], ["P", 0.125, 0.125, 0.2941], ["P", 0.375, 0.375, 0.2941], ["P", 0.125, 0.625, 0.2941], ["P", 0.375, 0.875, 0.2941], ["P", 0.625, 0.125, 0.2941], ["P", 0.875, 0.375, 0.2941], ["P", 0.625, 0.625, 0.2941], ["P", 0.875, 0.875, 0.2941], ["In", 0.0, 0.0, 0.2521], ["In", 0.25, 0.25, 0.2521], ["In", 0.0, 0.5, 0.2521], ["In", 0.25, 0.75, 0.2521], ["In", 0.5, 0.0, 0.2521], ["In", 0.75, 0.25, 0.2521], ["In", 0.5, 0.5, 0.2521], ["In", 0.75, 0.75, 0.2521], ["P", 0.125, 0.375, 0.2101], ["P", 0.375, 0.125, 0.2101], ["P", 0.125, 0.875, 0.2101], ["P", 0.375, 0.625, 0.2101], ["P", 0.625, 0.375, 0.2101], ["P", 0.875, 0.125, 0.2101], ["P", 0.625, 0.875, 0.2101], ["P", 0.875, 0.625, 0.2101], ["In", 0.0, 0.25, 0.1681], ["In", 0.25, 0.0, 0.1681], ["In", 0.0, 0.75, 0.1681], ["In", 0.25, 0.5, 0.1681], ["In", 0.5, 0.25, 0.1681], ["In", 0.75, 0.0, 0.1681], ["In", 0.5, 0.75, 0.1681], ["In", 0.75, 0.5, 0.1681], ["P", 0.125, 0.125, 0.1261], ["P", 0.375, 0.375, 0.1261], ["P", 0.125, 0.625, 0.1261], ["P", 0.375, 0.875, 0.1261], ["P", 0.625, 0.125, 0.1261], ["P", 0.875, 0.375, 0.1261], ["P", 0.625, 0.625, 0.1261], ["P", 0.875, 0.875, 0.1261], ["In", 0.0047, 0.0012, 0.0841], ["In", 0.2477, 0.2482, 0.084], ["In", 0.0081, 0.4884, 0.0843], ["In", 0.2553, 0.7458, 0.0846], ["In", 0.508, 0.9905, 0.0858], ["In", 0.7566, 0.2453, 0.083], ["In", 0.5021, 0.5001, 0.0862], ["In", 0.7539, 0.7436, 0.0871], ["P", 0.1224, 0.3627, 0.0389], ["P", 0.3743, 0.1091, 0.0473], ["P", 0.1405, 0.8817, 0.0428], ["P", 0.3775, 0.6158, 0.0427], ["P", 0.6307, 0.383, 0.0444], ["P", 0.8815, 0.1186, 0.0388], ["P", 0.6283, 0.8599, 0.0435], ["P", 0.8692, 0.6108, 0.0472], ["In", 0.9972, 0.243, 0.9908], ["In", 0.2602, 0.0075, 0.9961], ["In", 0.0044, 0.7452, 0.0178], ["In", 0.2787, 0.467, 0.0026], ["In", 0.5047, 0.239, 0.015], ["In", 0.7817, 0.9538, 0.0068], ["In", 0.5053, 0.7357, 0.0014], ["In", 0.7375, 0.5103, 0.9978], ["O", 0.7003, 0.4764, 0.8308], ["O", 0.8851, 0.3277, 0.6885], ["B", 0.0255, 0.794, 0.8207], ["O", 0.5908, 0.6753, 0.8896], ["B", 0.7133, 0.1439, 0.9588], ["Ti", 0.9743, 0.2249, 0.5598], ["O", 0.8425, 0.5567, 0.7055], ["O", 0.3237, 0.1614, 0.7087], ["B", 0.8301, 0.8489, 0.4824], ["O", 0.7185, 0.9868, 0.8154], ["Ti", 0.6255, 0.337, 0.7288], ["O", 0.8266, 0.2244, 0.5728], ["O", 0.9657, 0.3024, 0.8606], ["B", 0.4183, 0.6261, 0.4829], ["O", 0.036, 0.6603, 0.9674], ["N", 0.0825, 0.4568, 0.7151], ["O", 0.6053, 0.4707, 0.5801], ["B", 0.2127, 0.8723, 0.692], ["B", 0.4392, 0.9314, 0.9531], ["B", 0.3664, 0.826, 0.8637], ["Ti", 0.182, 0.8011, 0.5385], ["B", 0.8485, 0.2571, 0.7162], ["N", 0.5156, 0.4617, 0.6418], ["O", 0.0009, 0.1757, 0.9326], ["O", 0.8758, 0.8192, 0.9806], ["B", 0.6641, 0.7677, 0.8898], ["B", 0.4882, 0.3486, 0.6555], ["O", 0.737, 0.2309, 0.72], ["B", 0.3255, 0.9974, 0.5524], ["O", 0.1465, 0.606, 0.4378], ["O", 0.3743, 0.0263, 0.9443], ["O", 0.1332, 0.2046, 0.4424], ["O", 0.0362, 0.2351, 0.7989], ["O", 0.5505, 0.8142, 0.7868], ["Ti", 0.3621, 0.1614, 0.6078], ["Ti", 0.7387, 0.0155, 0.6107], ["Ti", 0.8322, 0.3956, 0.8367], ["B", 0.4128, 0.3497, 0.9513], ["Ti", 0.6693, 0.6229, 0.4827], ["O", 0.6493, 0.9197, 0.4875], ["O", 0.6283, 0.6223, 0.4318], ["B", 0.1875, 0.4323, 0.722], ["B", 0.574, 0.7057, 0.7749], ["B", 0.9434, 0.2605, 0.7765], ["O", 0.0371, 0.292, 0.6002], ["O", 0.6337, 0.1721, 0.9839], ["B", 0.012, 0.2214, 0.8366], ["O", 0.2524, 0.9795, 0.7012], ["O", 0.7195, 0.4553, 0.7496], ["Ti", 0.9565, 0.4636, 0.685], ["Ti", 0.3873, 0.2778, 0.733], ["O", 0.1678, 0.4448, 0.5972], ["Ti", 0.951, 0.0234, 0.4989], ["B", 0.7441, 0.5084, 0.7163], ["O", 0.4381, 0.4619, 0.9543], ["O", 0.4231, 0.9157, 0.8497], ["B", 0.2945, 0.7726, 0.6357], ["O", 0.7348, 0.0243, 0.9549], ["N", 0.3722, 0.395, 0.4477], ["O", 0.0696, 0.9809, 0.474], ["O", 0.6117, 0.7453, 0.5887], ["O", 0.3915, 0.8648, 0.9814], ["O", 0.8885, 0.975, 0.6198], ["Ti", 0.8922, 0.7266, 0.9382], ["O", 0.5876, 0.6211, 0.8019], ["B", 0.7005, 0.4595, 0.6042], ["B", 0.2154, 0.1695, 0.5425], ["N", 0.1683, 0.8069, 0.7209], ["O", 0.7787, 0.6562, 0.8144], ["O", 0.7547, 0.4995, 0.4839], ["Ti", 0.1213, 0.8735, 0.8947], ["N", 0.0559, 0.8985, 0.8447], ["O", 0.2084, 0.1721, 0.9165], ["B", 0.0685, 0.401, 0.6112], ["N", 0.6582, 0.0982, 0.4507], ["O", 0.8646, 0.7597, 0.5908], ["O", 0.9341, 0.1707, 0.479], ["O", 0.5791, 0.1112, 0.899], ["Ti", 0.5482, 0.8046, 0.6416], ["B", 0.5382, 0.9066, 0.5002], ["O", 0.3048, 0.8838, 0.5516], ["O", 0.8203, 0.9596, 0.4621], ["O", 0.2906, 0.4066, 0.729], ["O", 0.004, 0.4623, 0.6353], ["O", 0.4088, 0.7185, 0.857], ["B", 0.6894, 0.5799, 0.8141], ["O", 0.959, 0.3488, 0.5264], ["N", 0.4996, 0.3184, 0.6952], ["O", 0.6348, 0.8661, 0.8712], ["O", 0.6849, 0.7094, 0.5305], ["O", 0.5302, 0.2822, 0.7666], ["O", 0.8406, 0.5457, 0.552], ["O", 0.6057, 0.6152, 0.9704], ["O", 0.4522, 0.9548, 0.481], ["Ti", 0.3538, 0.1499, 0.9056], ["B", 0.4808, 0.6468, 0.8732], ["O", 0.1975, 0.6412, 0.5469], ["Ti", 0.7643, 0.6574, 0.5794], ["Ti", 0.8924, 0.482, 0.5097], ["O", 0.93, 0.2163, 0.7416], ["O", 0.405, 0.045, 0.5758], ["B", 0.7063, 0.9996, 0.4662], ["O", 0.6553, 0.4805, 0.6907], ["B", 0.7523, 0.2498, 0.6016], ["Ti", 0.554, 0.5303, 0.9261], ["O", 0.762, 0.9605, 0.5641], ["O", 0.4073, 0.5064, 0.5822], ["O", 0.0055, 0.7817, 0.9111], ["O", 0.2084, 0.5578, 0.9597], ["B", 0.0966, 0.5651, 0.9565], ["Ti", 0.2627, 0.5592, 0.5868], ["O", 0.4026, 0.719, 0.4622], ["B", 0.1229, 0.7869, 0.7536], ["O", 0.4445, 0.2783, 0.9226], ["O", 0.5066, 0.0611, 0.8], ["Ti", 0.4515, 0.2043, 0.8114], ["O", 0.5419, 0.2923, 0.8489], ["O", 0.638, 0.4109, 0.9195], ["O", 0.6335, 0.9315, 0.6332], ["O", 0.0032, 0.5855, 0.5002], ["O", 0.6962, 0.1656, 0.619], ["B", 0.1153, 0.1156, 0.9363], ["O", 0.7634, 0.2786, 0.8691], ["O", 0.1743, 0.7594, 0.4874], ["N", 0.0047, 0.1128, 0.8542], ["O", 0.7745, 0.2108, 0.9355], ["O", 0.5818, 0.675, 0.7379], ["B", 0.0302, 0.0071, 0.8457], ["O", 0.0651, 0.8528, 0.5632], ["N", 0.5724, 0.6571, 0.6678], ["O", 0.3341, 0.2386, 0.7842], ["O", 0.9748, 0.0612, 0.5493], ["O", 0.8783, 0.3902, 0.9789], ["Ti", 0.0471, 0.2833, 0.4794], ["B", 0.8833, 0.6349, 0.8304], ["Ti", 0.6156, 0.2742, 0.89], ["O", 0.2628, 0.221, 0.5737], ["O", 0.7583, 0.7645, 0.9119], ["O", 0.8473, 0.5651, 0.9489], ["O", 0.7446, 0.3592, 0.6138], ["B", 0.9198, 0.4738, 0.956], ["O", 0.2525, 0.0651, 0.531], ["B", 0.5055, 0.4808, 0.6002], ["Ti", 0.1501, 0.598, 0.4913], ["Ti", 0.5521, 0.9309, 0.8189], ["O", 0.5208, 0.5877, 0.4956], ["O", 0.2891, 0.0938, 0.6464], ["B", 0.5681, 0.7236, 0.7022], ["O", 0.7439, 0.5571, 0.6191], ["O", 0.1232, 0.2187, 0.5254], ["O", 0.548, 0.8346, 0.6952], ["O", 0.2695, 0.8357, 0.8852], ["O", 0.8944, 0.8655, 0.5132], ["O", 0.9134, 0.529, 0.8421], ["O", 0.2167, 0.8325, 0.6551], ["B", 0.2975, 0.4477, 0.4735], ["O", 0.5282, 0.8424, 0.5332], ["O", 0.1331, 0.1173, 0.9777], ["Ti", 0.8842, 0.1818, 0.8935], ["O", 0.2646, 0.6674, 0.6217], ["O", 0.4475, 0.2729, 0.6284], ["O", 0.1867, 0.4213, 0.4836], ["Ti", 0.6534, 0.9865, 0.9094], ["O", 0.964, 0.3976, 0.4562], ["O", 0.3249, 0.5534, 0.4912], ["O", 0.4008, 0.8129, 0.6297], ["O", 0.8599, 0.3268, 0.7925], ["Ti", 0.9116, 0.9043, 0.5748], ["B", 0.6035, 0.7721, 0.5507], ["B", 0.5828, 0.5379, 0.6655], ["N", 0.8014, 0.0383, 0.8811], ["O", 0.4561, 0.5414, 0.8845], ["B", 0.2886, 0.0761, 0.685], ["O", 0.7901, 0.7525, 0.4658], ["O", 0.9476, 0.727, 0.8389], ["N", 0.0771, 0.7742, 0.7872], ["O", 0.5421, 0.905, 0.9389], ["O", 0.3594, 0.3081, 0.9837], ["B", 0.7687, 0.0131, 0.8458], ["O", 0.031, 0.4725, 0.9448], ["O", 0.3674, 0.1542, 0.8569], ["O", 0.1118, 0.9961, 0.9233]]}, "structure_after_r2scan": {"lattice_angstrom": [[11.81, 0.0, 0.0], [0.0, 11.81, 0.0], [0.0, 0.0, 35.132]], "sites_fractional": [["In", 0.0423, 0.0398, 0.4214], ["In", 0.2517, 0.2738, 0.4128], ["In", 0.0106, 0.5049, 0.4129], ["In", 0.2551, 0.7402, 0.4251], ["In", 0.4958, 0.0386, 0.426], ["In", 0.7681, 0.2178, 0.4283], ["In", 0.4865, 0.4813, 0.4222], ["In", 0.7285, 0.7483, 0.4092], ["P", 0.1241, 0.3826, 0.3691], ["P", 0.3719, 0.1318, 0.3778], ["P", 0.1386, 0.879, 0.3837], ["P", 0.381, 0.6241, 0.3782], ["P", 0.6376, 0.3643, 0.386], ["P", 0.8874, 0.1195, 0.3776], ["P", 0.6084, 0.8931, 0.3781], ["P", 0.8759, 0.6305, 0.3764], ["In", 0.9976, 0.2487, 0.3343], ["In", 0.2525, 0.9991, 0.3363], ["In", 0.0073, 0.7577, 0.3373], ["In", 0.2584, 0.5097, 0.3344], ["In", 0.5087, 0.2558, 0.3381], ["In", 0.7504, 0.0003, 0.337], ["In", 0.5006, 0.7514, 0.3366], ["In", 0.7462, 0.4947, 0.3383], ["P", 0.125, 0.125, 0.2941], ["P", 0.375, 0.375, 0.2941], ["P", 0.125, 0.625, 0.2941], ["P", 0.375, 0.875, 0.2941], ["P", 0.625, 0.125, 0.2941], ["P", 0.875, 0.375, 0.2941], ["P", 0.625, 0.625, 0.2941], ["P", 0.875, 0.875, 0.2941], ["In", 0.0, 0.0, 0.2521], ["In", 0.25, 0.25, 0.2521], ["In", 0.0, 0.5, 0.2521], ["In", 0.25, 0.75, 0.2521], ["In", 0.5, 0.0, 0.2521], ["In", 0.75, 0.25, 0.2521], ["In", 0.5, 0.5, 0.2521], ["In", 0.75, 0.75, 0.2521], ["P", 0.125, 0.375, 0.2101], ["P", 0.375, 0.125, 0.2101], ["P", 0.125, 0.875, 0.2101], ["P", 0.375, 0.625, 0.2101], ["P", 0.625, 0.375, 0.2101], ["P", 0.875, 0.125, 0.2101], ["P", 0.625, 0.875, 0.2101], ["P", 0.875, 0.625, 0.2101], ["In", 0.0, 0.25, 0.1681], ["In", 0.25, 0.0, 0.1681], ["In", 0.0, 0.75, 0.1681], ["In", 0.25, 0.5, 0.1681], ["In", 0.5, 0.25, 0.1681], ["In", 0.75, 0.0, 0.1681], ["In", 0.5, 0.75, 0.1681], ["In", 0.75, 0.5, 0.1681], ["P", 0.125, 0.125, 0.1261], ["P", 0.375, 0.375, 0.1261], ["P", 0.125, 0.625, 0.1261], ["P", 0.375, 0.875, 0.1261], ["P", 0.625, 0.125, 0.1261], ["P", 0.875, 0.375, 0.1261], ["P", 0.625, 0.625, 0.1261], ["P", 0.875, 0.875, 0.1261], ["In", 0.0011, 0.0047, 0.0836], ["In", 0.2442, 0.2513, 0.0831], ["In", 0.0035, 0.4925, 0.0831], ["In", 0.2521, 0.7485, 0.084], ["In", 0.5027, 0.9949, 0.085], ["In", 0.7531, 0.2488, 0.0824], ["In", 0.5001, 0.5028, 0.0857], ["In", 0.7505, 0.7465, 0.0861], ["P", 0.1171, 0.3651, 0.0373], ["P", 0.367, 0.1107, 0.0451], ["P", 0.1355, 0.8841, 0.042], ["P", 0.3761, 0.6203, 0.0424], ["P", 0.6281, 0.3874, 0.0429], ["P", 0.8777, 0.1243, 0.038], ["P", 0.6224, 0.8635, 0.0425], ["P", 0.8629, 0.613, 0.0447], ["In", 0.9881, 0.2488, 0.9882], ["In", 0.2477, 0.01, 0.9937], ["In", 0.9929, 0.7546, 0.0157], ["In", 0.2712, 0.4766, 0.002], ["In", 0.4985, 0.2442, 0.0143], ["In", 0.7703, 0.9651, 0.0055], ["In", 0.4986, 0.742, 0.9992], ["In", 0.7296, 0.5142, 0.9938], ["O", 0.6764, 0.4982, 0.8339], ["O", 0.825, 0.3364, 0.6913], ["B", 0.9943, 0.8176, 0.8118], ["O", 0.5691, 0.69, 0.8891], ["B", 0.7074, 0.1535, 0.9576], ["Ti", 0.923, 0.2412, 0.5583], ["O", 0.7893, 0.5666, 0.707], ["O", 0.2454, 0.1986, 0.7068], ["B", 0.8038, 0.8503, 0.4831], ["O", 0.7019, 0.9927, 0.813], ["Ti", 0.5713, 0.3519, 0.7329], ["O", 0.7756, 0.2479, 0.5702], ["O", 0.9459, 0.3196, 0.8591], ["B", 0.3879, 0.6033, 0.4829], ["O", 0.0277, 0.6831, 0.9632], ["N", 0.0202, 0.457, 0.7229], ["O", 0.5308, 0.4866, 0.5812], ["B", 0.1642, 0.904, 0.6869], ["B", 0.4298, 0.9364, 0.9518], ["B", 0.3464, 0.8356, 0.861], ["Ti", 0.1473, 0.822, 0.5348], ["B", 0.7921, 0.2678, 0.7206], ["N", 0.4603, 0.4729, 0.6459], ["O", 0.9895, 0.1865, 0.9298], ["O", 0.8638, 0.8303, 0.9794], ["B", 0.6453, 0.7799, 0.8895], ["B", 0.4327, 0.3599, 0.66], ["O", 0.6808, 0.2432, 0.726], ["B", 0.2836, 0.0131, 0.5557], ["O", 0.1409, 0.6041, 0.4362], ["O", 0.3626, 0.0302, 0.9428], ["O", 0.1093, 0.198, 0.441], ["O", 0.0069, 0.2574, 0.7955], ["O", 0.5279, 0.8305, 0.7846], ["Ti", 0.3012, 0.1821, 0.6109], ["Ti", 0.7152, 0.0083, 0.6172], ["Ti", 0.8096, 0.4174, 0.8378], ["B", 0.4015, 0.3585, 0.9505], ["Ti", 0.6471, 0.6141, 0.481], ["O", 0.6243, 0.925, 0.4859], ["O", 0.6061, 0.6402, 0.4324], ["B", 0.1261, 0.4375, 0.7309], ["B", 0.546, 0.7197, 0.7744], ["B", 0.9108, 0.2876, 0.7754], ["O", 0.9845, 0.3129, 0.5981], ["O", 0.631, 0.1791, 0.9842], ["B", 0.9901, 0.2418, 0.8335], ["O", 0.1691, 0.0155, 0.7005], ["O", 0.6661, 0.4702, 0.7526], ["Ti", 0.902, 0.4691, 0.6894], ["Ti", 0.3269, 0.2899, 0.7366], ["O", 0.0976, 0.478, 0.5944], ["Ti", 0.9177, 0.0327, 0.4991], ["B", 0.6917, 0.5196, 0.7189], ["O", 0.4193, 0.4722, 0.9512], ["O", 0.4084, 0.9248, 0.8491], ["B", 0.257, 0.7977, 0.633], ["O", 0.7292, 0.034, 0.9529], ["N", 0.3459, 0.3859, 0.4453], ["O", 0.0417, 0.9858, 0.4774], ["O", 0.5765, 0.7561, 0.5853], ["O", 0.3814, 0.8673, 0.9791], ["O", 0.863, 0.9573, 0.6222], ["Ti", 0.8777, 0.7397, 0.9364], ["O", 0.5677, 0.6406, 0.8024], ["B", 0.6324, 0.4582, 0.5997], ["B", 0.1742, 0.1846, 0.5429], ["N", 0.1145, 0.8176, 0.7074], ["O", 0.7615, 0.6717, 0.8136], ["O", 0.7318, 0.4904, 0.469], ["Ti", 0.0961, 0.8862, 0.8875], ["N", 0.0331, 0.9181, 0.8372], ["O", 0.1967, 0.1824, 0.917], ["B", 0.0099, 0.4207, 0.6116], ["N", 0.6478, 0.1022, 0.4484], ["O", 0.8263, 0.7511, 0.5842], ["O", 0.8968, 0.1696, 0.4723], ["O", 0.5642, 0.1193, 0.8978], ["Ti", 0.5063, 0.8064, 0.6416], ["B", 0.5102, 0.9155, 0.4965], ["O", 0.2705, 0.8994, 0.5498], ["O", 0.7975, 0.9545, 0.4598], ["O", 0.2306, 0.4183, 0.7389], ["O", 0.952, 0.47, 0.64], ["O", 0.3878, 0.7273, 0.8554], ["B", 0.6692, 0.5992, 0.8153], ["O", 0.9156, 0.3524, 0.52], ["N", 0.4437, 0.3292, 0.6995], ["O", 0.6214, 0.8783, 0.8701], ["O", 0.623, 0.7081, 0.5257], ["O", 0.4754, 0.3112, 0.7714], ["O", 0.7822, 0.5639, 0.5345], ["O", 0.5953, 0.6202, 0.9678], ["O", 0.4293, 0.9561, 0.4732], ["Ti", 0.3406, 0.1569, 0.9061], ["B", 0.4625, 0.6576, 0.8711], ["O", 0.1665, 0.6618, 0.5437], ["Ti", 0.7155, 0.6593, 0.5725], ["Ti", 0.8601, 0.4842, 0.4999], ["O", 0.8765, 0.2284, 0.7448], ["O", 0.3515, 0.0591, 0.5828], ["B", 0.6859, 0.001, 0.4644], ["O", 0.6054, 0.4855, 0.6928], ["B", 0.707, 0.253, 0.602], ["Ti", 0.5383, 0.5393, 0.9234], ["O", 0.7284, 0.9633, 0.5688], ["O", 0.3382, 0.5294, 0.591], ["O", 0.9804, 0.7964, 0.9057], ["O", 0.2017, 0.5842, 0.9636], ["B", 0.0911, 0.5867, 0.9567], ["Ti", 0.1988, 0.5906, 0.5905], ["O", 0.3693, 0.7064, 0.4691], ["B", 0.0667, 0.8183, 0.741], ["O", 0.4323, 0.2858, 0.922], ["O", 0.4931, 0.0748, 0.7989], ["Ti", 0.4214, 0.2073, 0.8105], ["O", 0.5193, 0.2975, 0.8478], ["O", 0.6227, 0.4204, 0.9178], ["O", 0.6062, 0.9251, 0.638], ["O", 0.9824, 0.5797, 0.4925], ["O", 0.6911, 0.161, 0.624], ["B", 0.0999, 0.1221, 0.9334], ["O", 0.7446, 0.2894, 0.8666], ["O", 0.135, 0.7707, 0.4838], ["N", 0.9861, 0.1323, 0.8502], ["O", 0.7645, 0.2218, 0.9339], ["O", 0.5411, 0.6838, 0.7377], ["B", 0.0104, 0.0274, 0.8396], ["O", 0.0321, 0.8692, 0.5609], ["N", 0.541, 0.6644, 0.6675], ["O", 0.2965, 0.2128, 0.7832], ["O", 0.9273, 0.0793, 0.5488], ["O", 0.8754, 0.3989, 0.9758], ["Ti", 0.0328, 0.2894, 0.4766], ["B", 0.8657, 0.6511, 0.8303], ["Ti", 0.5965, 0.2826, 0.8877], ["O", 0.2189, 0.2454, 0.5721], ["O", 0.7403, 0.7728, 0.9111], ["O", 0.8431, 0.575, 0.9472], ["O", 0.6531, 0.351, 0.6103], ["B", 0.9183, 0.4862, 0.9547], ["O", 0.2149, 0.0806, 0.5326], ["B", 0.4399, 0.4968, 0.6054], ["Ti", 0.1282, 0.6167, 0.4895], ["Ti", 0.5363, 0.9427, 0.8182], ["O", 0.4928, 0.552, 0.4855], ["O", 0.2045, 0.1298, 0.6456], ["B", 0.5203, 0.729, 0.702], ["O", 0.7054, 0.5446, 0.6073], ["O", 0.0796, 0.2251, 0.5243], ["O", 0.4791, 0.8337, 0.6936], ["O", 0.2439, 0.8454, 0.879], ["O", 0.8586, 0.8763, 0.5151], ["O", 0.8888, 0.549, 0.8472], ["O", 0.2202, 0.8885, 0.6524], ["B", 0.2678, 0.4326, 0.4709], ["O", 0.4929, 0.8632, 0.5312], ["O", 0.1148, 0.1123, 0.975], ["Ti", 0.8691, 0.1969, 0.8905], ["O", 0.1878, 0.7066, 0.6229], ["O", 0.3933, 0.2841, 0.6327], ["O", 0.1562, 0.3975, 0.4769], ["Ti", 0.6448, 0.9983, 0.908], ["O", 0.9347, 0.3888, 0.4497], ["O", 0.2903, 0.5346, 0.4916], ["O", 0.3666, 0.7951, 0.6205], ["O", 0.8422, 0.3704, 0.7909], ["Ti", 0.8747, 0.8993, 0.5752], ["B", 0.5584, 0.7827, 0.5479], ["B", 0.5356, 0.5443, 0.6679], ["N", 0.786, 0.0534, 0.8776], ["O", 0.4441, 0.5493, 0.8807], ["B", 0.2057, 0.1118, 0.6845], ["O", 0.7723, 0.7492, 0.4681], ["O", 0.941, 0.7368, 0.8335], ["N", 0.0189, 0.8117, 0.7746], ["O", 0.5344, 0.9145, 0.9384], ["O", 0.3542, 0.3172, 0.9838], ["B", 0.7532, 0.0232, 0.8427], ["O", 0.0312, 0.4896, 0.9459], ["O", 0.348, 0.158, 0.8574], ["O", 0.094, 0.0084, 0.9161]]}, "definitions": "The barrier for holes is the channel's valence edge less the insulator's, and that for electrons is the insulator's conduction edge less the channel's. By our own rule, the glass's valence edge passes over one filled level for every 20 anions, which in oxides usually puts it 0.2 to 0.7 eV under the highest, and with nitrogen can put it further. Its conduction edge passes over up to as many empty levels that are spread over fewer than ten atoms.", "run_times": ["r²SCAN and HSE06 on the channel's crystal in our DFT code (8 atoms): 28 s on 16 vCPUs (AMD EPYC).", "melt, quench and vibrations of the glass with PET-MAD, 6 runs (118 atoms): 1,337 to 2,561 s each on 4 vCPUs (AMD EPYC, Intel Xeon).", "r²SCAN relaxation of the glass in our DFT code, 6 runs (118 atoms): 423 to 1,026 s each on 16 vCPUs (AMD EPYC, Intel Xeon).", "levels of the glass in our DFT code, once with HSE06 and twice with dielectric-dependent PBE0, 6 runs (118 atoms): 294 to 524 s each on 16 vCPUs (AMD EPYC, Intel Xeon).", "melt and quench of the insulator on the channel with PET-MAD, 10 runs (270 atoms): 681 to 2,494 s each on 16 vCPUs (AMD EPYC, Intel Xeon).", "r²SCAN relaxation of the stack in our DFT code, 10 runs (270 atoms): 243 to 855 s each on 16 vCPUs (AMD EPYC, Intel Xeon)."]}